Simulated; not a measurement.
{"formula": "Ca(SCN)2", "space_group": "C2/c", "property": "point defect", "of": {"defect": "N vacancy"}, "method": {"name": "HSE06 supercell at one k-point, with the atoms held where r²SCAN left them after a search in PBEsol, and corrected for its size", "program": "VASP 6.6.1, with our DFT code for the band gap and the permittivities, and pydefect 0.10.1 for the correction", "known_error": "Seven anion vacancies' levels were 0.5 eV from measured ones on average."}, "notes": ["Charges from +3 to −3 were calculated, in a supercell of 56 atoms whose images lie 10.1 Å apart. There, at one mean-value k-point, away from Γ, VASP relaxed 13 defect structures with PBEsol, and then, with r²SCAN, the best at each charge that the defect held. A relaxation stops, often at its first step in the second functional, once it is predicted to gain under 4 meV more in the first or 8 meV in the second, and that gain is counted. One that runs out of steps may have up to 50 meV left. The size correction (after Kumagai and Oba) uses a static permittivity of 5.7 to 8.6 by axis.", "Only the nearest neighbours are listed, so longer bonds may be left out.", "The remaining notes are on the crystal's structure and ground state.", "The gap in r²SCAN is typically 20 to 30% too narrow, by our tests."], "caution": "Some of these results are doubtful; see the notes after them.", "structure": {"cell": {"a": 9.754, "b": 6.404, "c": 7.761, "beta": 90.29}, "sites": [["Ca", "4e", 0, 0.0883, 0.25], ["C", "8f", 0.1162, 0.3599, 0.8979], ["N", "8f", 0.0566, 0.2128, 0.95], ["S", "8f", 0.2006, 0.4426, 0.3233]], "relaxed_in": "r²SCAN", "starting_structure": "a measured one from the Crystallography Open Database"}, "values": {"host_band_gap_eV": 4.6, "stable_charges": [1, 0, -2, -3], "transition_levels": [{"charges": "+1/0", "above_valence_band_eV": 2.14, "below_conduction_band_eV": 2.46}, {"charges": "0/-2", "above_valence_band_eV": 3.17, "below_conduction_band_eV": 1.43}, {"charges": "-2/-3", "above_valence_band_eV": 4.23, "below_conduction_band_eV": 0.37}]}, "ground_state": {"method": "r²SCAN", "program": "our DFT code", "energy_above_hull_meV_per_atom": 193, "magnetic_order": "none"}, "notes_on_the_results": {"notes": ["VASP then ran HSE06 on five of the defect's structures and on the perfect cell, with the atoms held. Those are the states that were stable in r²SCAN or might become so, and the hybrid hasn't tested any other charge. The valence-band top is the perfect cell's highest level, moved by r²SCAN's step from its k-point to the true top, and the gap of 4.6 eV is HSE06's by our DFT code.", "As the Fermi level rises through the gap, the defect's charge goes from +1 to 0, then −2, then −3. (+1/0) lies 2.14 eV above the valence-band top and 2.46 eV below the conduction-band bottom. (0/−2) lies 3.17 eV above the valence-band top and 1.43 eV below the conduction-band bottom. It takes more than one electron at once (negative U), and there the charge −1 lies 0.26 eV higher. (−2/−3) lies 4.23 eV above the valence-band top and 0.37 eV below the conduction-band bottom.", "Counting from the valence-band top, the study from r²SCAN's energies, in the same gap, has (+1/0) at 2.05 eV; (0/−2) at 3.14 eV; (−2/−3) at 4.13 eV.", "At a charge of +1, its nearest C (at first 1.18 Å away) moves about 0.6 Å inwards. At a charge of 0, with one unpaired electron and 87% of the atoms' spin on one C and one S, its nearest C (at first 1.18 Å away) moves about 0.9 Å inwards. At a charge of −2, with one unpaired electron and 66% of the atoms' spin on one C and one N, one C atom nearby moves 1.2 Å, and then has 1 C at 1.47 Å and 1 S at 1.76 Å, while one other C atom moves 0.8 Å towards the site. At a charge of −3, one C atom nearby moves 1.2 Å, and then has 1 C at 1.41 Å, while one other C atom moves 1.0 Å towards the site.", "At a charge of 0, HSE06 leaves a force of 1.1 eV/Å, net of any in the perfect cell, on an atom, so that state might gain up to some tenths of an eV by relaxing.", "In the study in r²SCAN, the last electron at a charge of −3 is bound hardly more deeply, if at all, than one that traps itself in the perfect crystal, which gains 0.67 eV with its self-interaction avoided. So it may belong or pass to the host, and that charge may not be stable. HSE06 often makes so wide a gap too narrow, by a few tenths of an eV or, in the widest, by over 2 eV, so levels may lie further from one edge or both than is given, and one just inside the true gap may be missed."]}, "run_times": {"this_property": ["Our DFT code, r²SCAN single point (14 atoms, 48 k-points): 9 s on 4 vCPUs (Intel Xeon Platinum 8488C).", "Our DFT code, HSE06 single point with band energies (14 atoms, 24 k-points, bands at 7 k-points): 73 s on 16 vCPUs (AMD EPYC).", "Our DFT code, r²SCAN single point with band energies (14 atoms, 75 k-points, bands at 4 k-points): 12 s on 4 vCPUs (AMD EPYC).", "Our DFT code, r²SCAN DFPT Γ-point phonons, permittivity and Born charges with their ground state (14 atoms, 48 k-points, further k-points of its own for the field's response): 26 s on 16 vCPUs (AMD EPYC).", "pydefect, finite-size charge corrections, 18 runs: 2 to 4 s each on 4 vCPUs, summing to 46 s.", "Its runs, timed or not, include those on the perfect crystal, and the semilocal search for the defect's structures."]}}